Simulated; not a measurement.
{"formula": "PbHfO3", "space_group": "Pbam", "property": "relaxed structure and ground state", "method": {"name": "optB88-vdW", "program": "VASP 6.6.1", "in_general": "The crystal is relaxed with density functional theory in VASP, a plane-wave PAW code, using optB88-vdW, a nonlocal van der Waals functional, with spin. DFT starts from a learned potential's guess (PET-MAD or PET-OMat) where that lies near the starting structure, and from the starting structure too where the guess goes far. A few collinear magnetic orders are tried wherever a moment survives, and the relaxation keeps the starting symmetry unless such an order lowers it. All this is at 0 K, for perfectly ordered crystals, without zero-point energy, spin–orbit coupling or a Hubbard U. VASP gives the energies, forces and stresses, and our own optimiser moves the atoms and the cell, with the stress corrected for the finite cutoff.", "caveats": ["Spin–orbit coupling, which is left out, may narrow this gap. In our tests on 186 insulators with lead, pooled over methods from PBE and r²SCAN to hybrids and G₀W₀, it took 0.3 eV off the gap in the median, and up to 1.4."]}, "values": {"volume_Å3_per_atom": 14.23, "density_g_per_cm3": 10.12, "formation_energy_eV_per_atom": -2.789, "band_gap_eV": 2.69, "least_direct_gap_eV": 2.7, "magnetic_order": "none"}, "structure": {"cell": {"a": 5.873, "b": 11.779, "c": 8.226}, "sites": [["Pb", "4g", 0.2161, 0.1287, 0], ["Pb", "4h", 0.213, 0.1226, 0.5], ["Hf", "8i", 0.2443, 0.3754, 0.2504], ["O", "4e", 0, 0, 0.2941], ["O", "4f", 0, 0.5, 0.273], ["O", "4g", 0.2103, 0.9053, 0], ["O", "4h", 0.2329, 0.8439, 0.5], ["O", "8i", 0.0239, 0.241, 0.2186]], "relaxed_in": "optB88-vdW", "starting_structure": "a measured one from the Crystallography Open Database", "before_relaxation": {"space_group": "Pbam", "cell": {"a": 5.84, "b": 11.706, "c": 8.175}, "sites": [["Pb", "4g", 0.2072, 0.1298, 0], ["Pb", "4h", 0.2114, 0.1232, 0.5], ["Hf", "8i", 0.2421, 0.3745, 0.2545], ["O", "4e", 0, 0, 0.2932], ["O", "4f", 0, 0.5, 0.265], ["O", "4g", 0.1996, 0.9017, 0], ["O", "4h", 0.2329, 0.8439, 0.5], ["O", "8i", 0.028, 0.241, 0.219]]}}, "measured": ["Measured at an unlisted temperature: a = 5.840 Å, b = 11.706 Å and c = 8.175 Å (Philosophical Magazine, Part A 79, 847, 1999; COD 1521291). The relaxed volume is 1.8% larger. In the measured cell, the relaxed fractional coordinates put every atom within 0.08 Å of its measured place."], "notes_on_the_results": {"notes": ["Relaxed PbHfO₃: space group Pbam, 40 atoms in the primitive cell, 14.23 Å³ per atom, 10.12 g/cm³", "Neighbours: Pb1 has 6 O (4 at 2.50 to 2.63 and 2 at 2.98 Å) [4 more O at 3.12 to 3.18 Å]. Pb2 has 8 O at 2.55 to 2.92 Å [4 more O at 3.28 to 3.36 Å]. Hf has 6 O at 2.06 to 2.16 Å [HfO₆ octahedron, angles 84 to 97°]. O1, O3 and O4 have 2 Hf at 2.09 to 2.13 Å (156 to 161° apart) and 2 Pb at 2.54 to 2.65 Å. O2 has 2 Hf at 2.06 Å (170° apart) and 2 Pb at 2.90 Å. O5 has 2 Hf at 2.06 and 2.16 Å (162° apart) and 3 Pb (1 at 2.50, 1 at 2.92 and 1 at 2.98 Å). The shortest Pb–Hf distance is 3.43 Å and Pb–Pb 3.82 Å.", "Formation energy: −2.789 eV per atom, from fcc Pb (space group Fm-3m), hcp Hf (space group P6_3/mmc) and O₂ molecules.", "Magnetism: no moments survive from a start with parallel spins.", "Band gap (optB88-vdW): 2.69 eV, indirect, from the zone-boundary point k = (0.5, 0, 0) to Γ. The least direct gap is 2.70 eV, at Γ. Spin–orbit coupling, which is left out, may narrow this gap. In our tests on 186 insulators with lead, pooled over methods from PBE and r²SCAN to hybrids and G₀W₀, it took 0.3 eV off the gap in the median, and up to 1.4. Here k is in the reciprocal axes of the conventional cell."]}, "run_times": {"this_calculation": ["The learned potential PET-MAD, first guess at the structure, which DFT may not use (40 atoms): 22 s on 4 vCPUs (AMD EPYC).", "VASP, optB88-vdW single point, 2 runs (40 atoms): 7.7 min (36 k-points) and 22 min (12 k-points, spin-polarised, light settings) on 32 vCPUs.", "The learned potential PET-OMat, finite-difference Hessian to precondition DFT's relaxation (40 atoms): 15 s on 4 vCPUs (AMD EPYC).", "VASP, optB88-vdW relaxation (40 atoms, 12 k-points, 4 steps): 9.2 min on 32 vCPUs (Intel Xeon).", "VASP, optB88-vdW single point with band energies (40 atoms, 16 k-points, bands at 62 k-points): 25 min on 32 vCPUs (AMD EPYC).", "Together these used 34 vCPU-hours."]}}